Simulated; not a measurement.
{"formula": "C9H18S2Te", "space_group": "P2_1", "property": "relaxed structure and formation energy", "method": {"name": "r²SCAN+rVV10", "program": "dft", "known_error": "On molecular and organic crystals with hydrogen in our tests, none with a Hubbard U, it put 14 formation energies 0.1 eV per atom below their measured enthalpies, and made volumes 5% too small, on average. Its competing phases and elements may have used any of our builds. Put on one zero, their energies agreed within 0.13 meV per atom in nine of ten, but about one magnetic run in fifty ended in another state."}, "notes": ["The values with spin–orbit coupling rest on a further run, with no atom moved. All the others leave it out.", "The hull is built from a list of measured and predicted phases of these elements, in the same method. Most of those were relaxed by a learned potential and then loosely by DFT, which in a few left the potential's cell as it was.", "The formation energy leaves out zero-point energy, which matters with so much hydrogen.", "The cohesive energy is relative to free atoms, and not to free molecules.", "An organic compound can lie far above the hull and still keep, since its bonds change only over high barriers.", "The groups are judged by their atoms' distances, and leave out bonds to metals.", "A label such as C1 counts that element's sites, in the structure's order.", "Our list of phases has no other structure of this formula, so none was compared.", "In a crystal of molecules, the gap in r²SCAN+rVV10 was typically 35 to 45% narrower than by G₀W₀ in our tests."], "values": {"formation_energy_eV_per_atom": -0.096, "energy_above_hull_meV_per_atom": 97, "cohesive_energy_eV_per_atom": 4.1, "band_gap_eV": 3.38, "gap_is_direct": false, "least_direct_gap_eV": 3.41, "density_g_per_cm3": 1.85, "volume_Å3_per_atom": 9.49, "magnetic_order": "none", "formation_energy_with_spin_orbit_eV_per_atom": -0.096, "band_gap_with_spin_orbit_eV": 3.36, "least_direct_gap_with_spin_orbit_eV": 3.37, "covalent_groups_of_non_metals_per_formula_unit": {"C9H18S2Te": 1}, "dimensions_of_bonding": 0, "is_polar": true, "nearest_neighbours_Å": {"C–H": 1.09, "C–S": 1.81, "C–Te": 2.17}, "neighbours": {"C1, C5, C8 and C9": "2 H at 1.09 to 1.10 Å (107 to 108° apart), 1 C at 1.52 Å and 1 S at 1.81 to 1.82 Å (C–C–S 110 to 114°)", "C2 and C4": "2 H at 1.09 Å (108 to 109° apart), 1 C at 1.52 Å and 1 Te at 2.17 to 2.18 Å (C–C–Te 113 to 115°)", "C3, C6 and C7": "2 H at 1.09 to 1.10 Å (105 to 106° apart) and 2 C at 1.52 Å (C–C–C 113 to 114°)", "H1, H2, H3, H4, H5, H6, H7, H8, H9, H10, H11, H12, H13, H14, H15, H16, H17 and H18": "1 C at 1.09 to 1.10 Å", "Te": "2 C at 2.17 and 2.18 Å (94° apart)", "S1 and S2": "2 C at 1.81 to 1.82 Å (101° apart)"}, "lowest_mixture_of_other_formulas": [{"formula": "CH4", "space_group": "I-43m", "share_of_atoms": 0.75, "formation_energy_eV_per_atom": -0.258, "structure_is_from": "the Materials Project"}, {"formula": "C", "share_of_atoms": 0.15}, {"formula": "S", "share_of_atoms": 0.067}, {"formula": "Te", "share_of_atoms": 0.033}], "energy_above_that_mixture_meV_per_atom": 97}, "structure": {"cell": {"a": 7.687, "b": 5.427, "c": 13.693, "beta": 94.34}, "sites": [["C", "2a", 0.0027, 0, 0.3649], ["C", "2a", 0.0267, 0.6839, 0.2284], ["C", "2a", 0.0735, 0.2705, 0.6862], ["C", "2a", 0.2636, 0.8415, 0.059], ["C", "2a", 0.3023, 0.2311, 0.4501], ["C", "2a", 0.3778, 0.326, 0.3574], ["C", "2a", 0.4182, 0.9149, 0.1288], ["C", "2a", 0.4467, 0.1917, 0.1329], ["C", "2a", 0.4561, 0.6943, 0.6658], ["H", "2a", 0.0297, 0.1394, 0.3103], ["H", "2a", 0.0214, 0.0069, 0.7999], ["H", "2a", 0.0783, 0.1196, 0.6328], ["H", "2a", 0.0868, 0.5798, 0.5856], ["H", "2a", 0.1657, 0.6682, 0.25], ["H", "2a", 0.2092, 0.3087, 0.7117], ["H", "2a", 0.2023, 0.3566, 0.4735], ["H", "2a", 0.2592, 0.643, 0.0466], ["H", "2a", 0.2659, 0.9322, 0.9878], ["H", "2a", 0.2788, 0.306, 0.2964], ["H", "2a", 0.3267, 0.2867, 0.149], ["H", "2a", 0.3499, 0.7384, 0.6109], ["H", "2a", 0.4033, 0.2162, 0.5107], ["H", "2a", 0.4009, 0.8427, 0.2021], ["H", "2a", 0.4033, 0.5238, 0.3652], ["H", "2a", 0.4821, 0.26, 0.062], ["H", "2a", 0.4629, 0.3261, 0.8938], ["H", "2a", 0.4742, 0.4943, 0.6653], ["Te", "2a", 0.0103, 0.9422, 0.1064], ["S", "2a", 0.2059, 0.9263, 0.4359], ["S", "2a", 0.3753, 0.7883, 0.7812]], "relaxed_in": "r²SCAN+rVV10", "before_relaxation": {"source": "a measured one from the Crystallography Open Database", "space_group": "P2_1", "cell": {"a": 7.745, "b": 5.541, "c": 13.772, "beta": 94.67}, "sites": [["C", "2a", 0.0041, 0, 0.3633], ["C", "2a", 0.0246, 0.6939, 0.2258], ["C", "2a", 0.0721, 0.2761, 0.6873], ["C", "2a", 0.2612, 0.8477, 0.0601], ["C", "2a", 0.2998, 0.2266, 0.449], ["C", "2a", 0.3756, 0.3236, 0.3579], ["C", "2a", 0.4151, 0.9236, 0.129], ["C", "2a", 0.4421, 0.1933, 0.1334], ["C", "2a", 0.4612, 0.6943, 0.6654], ["H", "2a", 0.0216, 0.1184, 0.3141], ["H", "2a", 0.0237, 0.0419, 0.7978], ["H", "2a", 0.0669, 0.1479, 0.6402], ["H", "2a", 0.0797, 0.5632, 0.5958], ["H", "2a", 0.1437, 0.6659, 0.2472], ["H", "2a", 0.1893, 0.3036, 0.7095], ["H", "2a", 0.2108, 0.3328, 0.4685], ["H", "2a", 0.264, 0.6786, 0.05], ["H", "2a", 0.2728, 0.9251, 0.9972], ["H", "2a", 0.293, 0.3146, 0.3036], ["H", "2a", 0.3368, 0.271, 0.1506], ["H", "2a", 0.3769, 0.7232, 0.6135], ["H", "2a", 0.3887, 0.2191, 0.5022], ["H", "2a", 0.3944, 0.8676, 0.1923], ["H", "2a", 0.4056, 0.4939, 0.3679], ["H", "2a", 0.4645, 0.2524, 0.0698], ["H", "2a", 0.4834, 0.3503, 0.8913], ["H", "2a", 0.4906, 0.5284, 0.6686], ["Te", "2a", 0.011, 0.9467, 0.1071], ["S", "2a", 0.2066, 0.9281, 0.4335], ["S", "2a", 0.3821, 0.7899, 0.7802]]}}, "measured": ["Measured at 120 K: a = 7.745 Å, b = 5.541 Å, c = 13.772 Å and β = 94.67° (Hesford et al., Dalton Transactions, 2003; COD 7012959). The relaxed volume is 3.3% smaller. In the measured cell, the relaxed fractional coordinates put every atom but H within 0.06 Å of its measured place, and every H within 0.24 Å. A measured place of H is often rough, above all where it was found with X-rays, which hardly see H and put it too near the atom that it is bonded to."], "notes_on_the_results": {"notes": ["DFT reaches this structure both by itself and after a learned potential has taken the relaxation's first steps. No distortion of lower symmetry was looked for, except any that an order of spins or orbitals brings, so the crystal may be unstable against one.", "The strongest bonds, judged by their lengths, form separate C₉H₁₈TeS₂ groups, and the shortest contact between those is H–H at 2.19 Å. Between atoms other than H it is C–C at 3.66 Å.", "The formation energy is relative to graphite, H₂ molecules, trigonal Te and orthorhombic S₈.", "No moments survive from a start with parallel spins.", "The band gap is indirect, from a point near k = (0, 0.29, 0) to Γ. The least direct gap lies at a point near k = (0, 0.21, 0). Here k is in the reciprocal axes of the conventional cell."]}, "run_times": {"relaxation_and_ground_state": ["The learned potential PET-MAD, first guess at the structure, which DFT may not use (60 atoms): 37 s on 4 vCPUs (AMD EPYC).", "r²SCAN+rVV10 single point, 3 runs (60 atoms): from 10 s (12 k-points) to 32 s (18 k-points, spin-polarised) on 16 vCPUs (Intel Xeon), summing to 65 s.", "r²SCAN+rVV10 relaxation, 4 runs (60 atoms): from 22 s (18 k-points, 10 steps) to 43 s (80 k-points, 2 steps) on 16 vCPUs, summing to 2.0 min.", "r²SCAN+rVV10 single point with band energies, 2 runs (60 atoms, 18 k-points): 25 s (bands at 14 k-points) and 51 s (bands at 49 k-points) on 16 vCPUs (Intel Xeon).", "r²SCAN+rVV10+SOC single point with band energies (60 atoms, 12 k-points, bands at 15 k-points): 19 s on 16 vCPUs (AMD EPYC).", "Together these used 77 vCPU-minutes."]}}